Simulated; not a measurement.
{"formula": "SrAuSi3", "space_group": "I4mm", "property": "the elastic constants, and the bulk, shear and Young's moduli, in a hybrid", "method": {"name": "small strains in a hybrid, starting from the crystal as relaxed in B3LYP", "program": "dft", "run_in": "B3LYP", "as_run": ["The DFT code strained the relaxed crystal in B3LYP. Its stresses are corrected for a coarse k-mesh by runs of r²SCAN. r²SCAN has next to no gap there, so a second coarse mesh checks that correction. With unscreened exchange a metal's shear constants may be further off."], "in_general": "The crystal is strained slightly along each independent direction, in the hybrid that relaxed it and its own magnetic order. Each cell's atoms are relaxed on a coarse k-mesh, and r²SCAN's change of stress on a fine one corrects for that, except in a magnetic or correlated insulator, or where a strain nearly closes r²SCAN's gap. The moduli are Hill's means at 0 K. The DFT code relaxes the crystal and each strained cell's atoms, and gives the stresses. Our own scripts combine them and fit the constants.", "caveats": ["Those differ slightly, which adds to the error of any difference between the runs, and can by itself fail a check."]}, "caution": "Some of these results are doubtful; see the notes after them.", "structure": {"cell": {"a": 4.471, "c": 10.216}, "sites": [["Sr", "2a", 0, 0, 0], ["Au", "2a", 0, 0, 0.3661], ["Si", "2a", 0, 0, 0.62], ["Si", "4b", 0, 0.5, 0.2428]], "relaxed_in": "B3LYP", "starting_structure": "a calculated one from the Materials Project"}, "values": {"bulk_modulus_in_GPa": 73, "shear_modulus_in_GPa": 38, "Young's_modulus_in_GPa": 96}, "notes_on_the_results": {"notes": ["The DFT code strained the relaxed crystal in B3LYP. Its stresses are corrected for a coarse k-mesh by runs of r²SCAN. r²SCAN has next to no gap there, so a second coarse mesh checks that correction. With unscreened exchange a metal's shear constants may be further off.", "Elastic constants in GPa (atoms relaxed under strains of about 2%, x along a and y in the plane of a and b): C₁₁ = 116, C₁₂ = 62.7, C₁₃ = 44.7, C₃₃ = 122, C₄₄ = 47.8, C₆₆ = 30.4.", "A polycrystal, by Hill's mean: bulk modulus 73.2 GPa, shear modulus 37.7 GPa, Young's modulus 96.5 GPa, Poisson's ratio 0.28.", "With 243 k-points on the coarse mesh in place of 147, the bulk and shear moduli are 73.4 and 36.3 GPa, and single strains' stiffnesses move by up to 19%.", "Held at B3LYP's lattice and not its own, and with its atoms relaxed, r²SCAN gives a bulk modulus of 68.5 GPa and a shear modulus of 39.8 GPa."], "on_the_method": {"caveats": ["With 243 k-points on the coarse mesh in place of 147, the bulk and shear moduli are 73.4 and 36.3 GPa, and single strains' stiffnesses move by up to 19%."]}}, "run_times": {"this_calculation": ["r²SCAN relaxation in a fixed cell for the elastic constants, 5 runs (5 atoms, 15×15×15 k-mesh): from 31 s (4 steps) to 2.5 min (5 steps) on 16 vCPUs, summing to 5.9 min.", "B3LYP relaxation in a fixed cell for the elastic constants, 4 runs (5 atoms, 147 k-points): from 3.0 min (5 steps) to 12 min (6 steps) on 16 vCPUs, summing to 29 min.", "r²SCAN single point for the elastic constants, 8 runs (5 atoms): from 6 s (147 k-points) to 10 s (243 k-points) on 4 vCPUs (AMD EPYC), summing to 59 s.", "r²SCAN single point for the elastic constants, 4 runs (5 atoms, 15×15×15 k-mesh): 10 to 32 s each on 16 vCPUs, summing to 73 s.", "B3LYP single point for the elastic constants, 4 runs (5 atoms, 243 k-points): 74 s to 2.5 min each on 16 vCPUs, summing to 7.8 min.", "Together these used 12 vCPU-hours."]}}